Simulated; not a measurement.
{"formula": "Ga7AlP8", "space_group": "F-43m", "property": "point defect", "of": {"defect": "Ga on Al's site"}, "method": {"name": "HSE06 supercell at one k-point, with the atoms held where r²SCAN left them after a search in PBEsol, and corrected for its size", "program": "VASP 6.6.1, with our DFT code for the band gap and the permittivities, and pydefect 0.10.1 for the correction", "known_error": "This sort of defect wasn't checked systematically, but donors' levels deeper than 0.1 eV were 0.3 eV from measured ones on average, and anion vacancies' 0.5 eV."}, "notes": ["VASP then ran HSE06 on one of the defect's structures and on the perfect cell, with the atoms held. Those are the states that were stable in r²SCAN or might become so, and the hybrid hasn't tested any other charge. The valence-band top is the perfect cell's highest level, moved by r²SCAN's step from its k-point to the true top, and the gap of 2.3 eV is HSE06's by our DFT code.", "An electron that might trap itself beside it wasn't sought. Only the nearest neighbours are listed, so longer bonds may be left out.", "The remaining notes are on the crystal's structure and ground state.", "The gap in r²SCAN is typically 20 to 30% too narrow, by our tests."], "structure": {"cell": {"a": 10.912}, "sites": [["Ga", "4a", 0, 0, 0], ["Ga", "24g", 0.0001, 0.25, 0.25], ["Al", "4b", 0.5, 0.5, 0.5], ["P", "16e", 0.375, 0.375, 0.375], ["P", "16e", 0.875, 0.875, 0.875]], "relaxed_in": "r²SCAN", "starting_structure": "an ordered model of a disordered alloy, made by putting other elements into a structure from the Materials Project or the Crystallography Open Database and relaxing it with the learned potential PET-OMat"}, "values": {"host_band_gap_eV": 2.27, "stable_charges": [0], "transition_levels": []}, "ground_state": {"method": "r²SCAN", "program": "our DFT code", "energy_above_hull_meV_per_atom": 2, "magnetic_order": "none"}, "notes_on_the_results": {"notes": ["Charges from +2 to −2 were calculated, in a supercell of 64 atoms whose images lie 10.9 Å apart. There, at one mean-value k-point, away from Γ, VASP relaxed 14 defect structures with PBEsol, and then, with r²SCAN, the best at each charge that the defect held. A relaxation stops, often at its first step in the second functional, once it is predicted to gain under 4 meV more in the first or 8 meV in the second, and that gain is counted. One that runs out of steps may have up to 50 meV left. The size correction (after Kumagai and Oba) uses a static permittivity of 11.2.", "The defect is neutral at every Fermi level, with no level found in the gap. No positive state was found to be stable in the gap. No negative state was found to be stable in the gap.", "Counting from the valence-band top, the study from r²SCAN's energies, in the same gap, has no level in the gap.", "At a charge of 0, it has 4 P at 2.37 Å, where Al had 4 P at 2.36 Å."]}, "run_times": {"this_property": ["Our DFT code, r²SCAN single point (16 atoms, 3×3×3 k-mesh): 6 s on 4 vCPUs (AMD EPYC).", "Our DFT code, HSE06 single point with band energies (16 atoms, 3×3×3 k-mesh, bands at 2 k-points): 29 s on 16 vCPUs (AMD EPYC).", "Our DFT code, r²SCAN single point with band energies (16 atoms, 4×4×4 k-mesh, bands at 4 k-points): 12 s on 4 vCPUs (AMD EPYC).", "Our DFT code, r²SCAN DFPT Γ-point phonons, permittivity and Born charges with their ground state (16 atoms, 4×4×4 k-mesh, 4×4×4 k-mesh for the density and further k-points of its own for the field's response): 49 s on 16 vCPUs (AMD EPYC).", "pydefect, finite-size charge corrections, 14 runs: 2 to 3 s each on 4 vCPUs, summing to 29 s.", "Its runs, timed or not, include those on the perfect crystal, and the semilocal search for the defect's structures."]}}